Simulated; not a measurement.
{"formula": "Nb2O5", "space_group": "P2_1/m", "property": "phonon spectrum", "method": {"name": "harmonic phonons by finite displacements in r²SCAN+rVV10", "program": "The DFT code for the forces and phonopy 4.13 for the interpolation, with our own scripts for the force constants and sums", "known_error": "In our tests of r²SCAN on insulators without moments, the highest optical frequency at Γ, without any longitudinal shift, was typically 1.3% from the measured one (91 crystals) and the entropy at 298 K 1.2% (62), with nine in ten within about 6 and 4%, but one soft polar mode was 30% too low."}, "notes": ["The force constants are from frozen waves at 8 distinct wavevectors, on a superlattice that is at least 7 Å across. One further wave was calculated apart, and the interpolation doesn't use it.", "The LO–TO splitting is from Born charges and ε∞ found by perturbation theory with r²SCAN.", "The optical frequencies at Γ are without the shift of the longitudinal modes.", "The sums over the modes are given whether or not the crystal survives to each temperature, and leave out anharmonicity and thermal expansion.", "An instability between the calculated wavevectors could be missed, as could a weak one to a uniform strain.", "The Debye temperature is that of a Debye spectrum with the same mean frequency, and can lie far from the usual one, which rests on the sound waves.", "The dispersion's lines are in the reciprocal axes of the conventional cell, and run from Γ up to the wave that doubles the primitive cell. A point with * is interpolated, which is least sure for the lowest branches, and can make a real mode imaginary. At ζ = 0 the longitudinal modes have their shift for that direction. On a superlattice under 10 Å across, a low mode with * can be off by half or more, as one was in our test of HfVGe. Here the interpolation may well make the lowest modes too soft.", "Wavevectors q are in the reciprocal axes of the conventional cell.", "The remaining notes are on the crystal's structure and ground state.", "In a wide-gap oxide of Ti, V, Nb, Ta, Mo or W, the gap in r²SCAN+rVV10 is typically 0 to 15% below the measured edge of absorption, by our tests."], "caution": "Some of these results are doubtful; see the notes after them.", "values": {"has_imaginary_modes": false, "highest_frequency_cm-1": 1025, "optical_frequencies_at_gamma_cm-1": [96, 97, 113, 141, 159, 162, 180, 184, 197, 212, 222, 228, 248, 251, 263, 277, 278, 290, 300, 304, 304, 323, 343, 412, 441, 464, 478, 495, 525, 528, 538, 607, 641, 653, 695, 889, 900, 967, 980], "highest_longitudinal_frequency_at_gamma_cm-1": 1025, "frequencies_at_zone_boundary_cm-1": {"q = (0, 0, 1/2)": [39, 47, 65, 76, 80, 123, 133, 138, 166, 181, 190, 197, 199, 212, 235, 256, 262, 269, 272, 283, 287, 294, 303, 308, 323, 345, 414, 467, 470, 478, 513, 528, 551, 554, 607, 641, 674, 689, 905, 919, 978, 1014], "q = (1/2, 0, 0)": [53, 58, 84, 87, 121, 135, 139, 162, 179, 185, 185, 192, 208, 213, 237, 239, 245, 251, 287, 289, 297, 306, 313, 316, 342, 360, 419, 451, 468, 477, 498, 529, 531, 548, 610, 640, 750, 812, 894, 929, 974, 1017], "q = (1/2, 0, 1/2)": [56, 58, 88, 91, 121, 140, 152, 153, 163, 178, 179, 197, 199, 226, 226, 242, 250, 261, 275, 281, 298, 300, 305, 312, 342, 360, 416, 473, 473, 477, 491, 528, 548, 549, 610, 640, 766, 775, 863, 913, 992, 1014], "q = (0, 1/2, 1/2)": [93, 93, 128, 128, 164, 164, 171, 171, 178, 178, 219, 219, 235, 235, 255, 255, 286, 286, 308, 308, 328, 328, 362, 362, 378, 378, 403, 403, 411, 411, 495, 495, 607, 607, 679, 679, 754, 754, 900, 900, 964, 964], "q = (0, 1/2, 0)": [95, 95, 131, 131, 155, 155, 166, 166, 185, 185, 217, 217, 234, 234, 259, 259, 275, 275, 315, 315, 336, 336, 367, 367, 379, 379, 401, 401, 408, 408, 492, 492, 606, 606, 678, 678, 758, 758, 896, 896, 962, 962], "q = (1/2, 1/2, 0)": [108, 108, 136, 136, 158, 158, 170, 170, 190, 190, 198, 198, 241, 241, 266, 266, 283, 283, 316, 316, 330, 330, 370, 370, 377, 377, 406, 406, 412, 412, 499, 499, 604, 604, 648, 648, 811, 811, 886, 886, 965, 965], "q = (1/2, 1/2, 1/2)": [126, 126, 128, 128, 155, 155, 168, 168, 187, 187, 207, 207, 245, 245, 256, 256, 289, 289, 312, 312, 329, 329, 364, 364, 373, 373, 407, 407, 415, 415, 502, 502, 605, 605, 648, 648, 810, 810, 884, 884, 968, 968]}, "dispersion_cm-1": {"(ζ, 0, 0)": {"ζ = 0": [0, 0, 0, 96, 97, 113, 141, 159, 163, 180, 184, 197, 212, 228, 248, 251, 262, 277, 278, 290, 294, 300, 304, 311, 343, 355, 412, 448, 464, 478, 495, 527, 538, 541, 607, 641, 695, 838, 900, 939, 967, 1018], "ζ = 1/4*": [33, 39, 69, 92, 117, 118, 138, 147, 172, 181, 193, 196, 205, 223, 241, 243, 260, 263, 281, 290, 294, 304, 308, 317, 340, 359, 414, 450, 466, 478, 499, 528, 533, 546, 608, 641, 718, 827, 898, 934, 971, 1018], "ζ = 1/2": [53, 58, 84, 87, 121, 135, 139, 162, 179, 185, 185, 192, 208, 213, 237, 239, 245, 251, 287, 289, 297, 306, 313, 316, 342, 360, 419, 451, 468, 477, 498, 529, 531, 548, 610, 640, 750, 812, 894, 929, 974, 1017]}, "(0, ζ, 0)": {"ζ = 0": [0, 0, 0, 96, 97, 117, 141, 159, 162, 184, 197, 200, 212, 222, 228, 251, 263, 277, 278, 290, 292, 300, 304, 304, 323, 343, 412, 441, 464, 495, 525, 527, 538, 602, 641, 653, 695, 807, 889, 900, 967, 980], "ζ = 1/4*": [48, 63, 96, 136, 147, 149, 172, 178, 198, 206, 207, 217, 233, 237, 238, 241, 264, 273, 283, 288, 294, 315, 315, 333, 368, 374, 401, 417, 424, 442, 499, 519, 581, 612, 657, 690, 696, 797, 889, 900, 963, 973], "ζ = 1/2": [95, 95, 131, 131, 155, 155, 166, 166, 185, 185, 217, 217, 234, 234, 259, 259, 275, 275, 315, 315, 336, 336, 367, 367, 379, 379, 401, 401, 408, 408, 492, 492, 606, 606, 678, 678, 758, 758, 896, 896, 962, 962]}, "(0, 0, ζ)": {"ζ = 0": [0, 0, 0, 96, 97, 113, 141, 159, 168, 180, 184, 197, 212, 227, 228, 248, 251, 265, 277, 278, 290, 300, 304, 304, 323, 343, 412, 464, 469, 478, 525, 527, 538, 561, 607, 641, 666, 695, 900, 936, 967, 1015], "ζ = 1/4*": [25, 30, 39, 88, 89, 119, 139, 143, 173, 183, 184, 194, 207, 217, 233, 252, 255, 267, 277, 279, 289, 298, 300, 309, 323, 344, 413, 466, 469, 478, 518, 528, 544, 559, 607, 641, 669, 693, 902, 927, 973, 1014], "ζ = 1/2": [39, 47, 65, 76, 80, 123, 133, 138, 166, 181, 190, 197, 199, 212, 235, 256, 262, 269, 272, 283, 287, 294, 303, 308, 323, 345, 414, 467, 470, 478, 513, 528, 551, 554, 607, 641, 674, 689, 905, 919, 978, 1014]}}, "density_of_states": {"bin_width_cm-1": 100, "percent_of_modes": [5, 20, 23, 14, 10, 6, 7, 3, 4, 6, 1]}, "mean_frequency_cm-1": 389, "mean_frequency_by_element_cm-1": {"Nb": 254, "O": 443}, "debye_temperature_of_the_mean_frequency_K": 746, "widest_gap_cm-1": 0, "zero_point_energy_meV_per_atom": 72.3, "vibrational_free_energy_meV_per_atom": {"50 K": 72, "100 K": 71, "200 K": 62, "298 K": 46, "600 K": -37, "1000 K": -202}, "vibrational_entropy_J_per_K_mol_atoms": {"50 K": 1.2, "100 K": 4.4, "200 K": 12.1, "298 K": 18.7, "600 K": 33.3, "1000 K": 45.3}, "isochoric_heat_capacity_J_per_K_mol_atoms": {"50 K": 2.4, "100 K": 7.5, "200 K": 14.7, "298 K": 18.4, "600 K": 22.7, "1000 K": 24.1}, "isochoric_specific_heat_at_298_K_J_per_g_K": 0.486, "mean_on_site_force_constant_N_per_m": {"Nb": 559, "O": 244}, "rms_displacement_along_one_axis_at_298_K_Å": null, "rms_displacement_along_one_axis_at_0_K_Å": null, "rms_displacement_by_axis_at_298_K_Å": null}, "measured": ["Measured on Nb2O5 (phase not stated): heat capacity 132.1 J/(mol K), or 18.87 J/(K·mol of atoms) (298 K).", "Measured on Nb2O5 (phase not stated): heat capacity 133.5 J/(mol K).", "Measured on Nb2O5 (phase not stated): heat capacity 135.5 J/(mol K) (298 K).", "Measured on Nb2O5 (H, P2/m): highest zone-centre phonon 995 cm⁻¹ (298 K).", "Measured on Nb2O5 (high-temperature form, P2/m): standard entropy 137.2 J/(mol K), or 19.6 J/(K·mol of atoms).", "Measured on Nb2O5 (high-temperature form, P2/m): standard entropy 32.8 cal/(mol K) (298 K)."], "structure": {"cell": {"a": 6.658, "b": 3.792, "c": 6.843, "beta": 90.36}, "sites": [["Nb", "2e", 0.1984, 0.25, 0.106], ["Nb", "2e", 0.734, 0.25, 0.3088], ["O", "2e", 0.0327, 0.25, 0.3223], ["O", "2e", 0.251, 0.25, 0.7914], ["O", "2e", 0.459, 0.25, 0.1729], ["O", "2e", 0.6712, 0.25, 0.5511], ["O", "2e", 0.8585, 0.25, 0.9682]], "relaxed_in": "r²SCAN+rVV10", "starting_structure": "a calculated one from the Materials Project"}, "ground_state": {"method": "r²SCAN+rVV10", "program": "dft", "energy_above_hull_meV_per_atom": 68, "magnetic_order": "none"}, "notes_on_the_results": {"notes": ["No mode is imaginary at the wavevectors that were calculated. Between them the interpolation dips to 28i cm⁻¹ in a few modes, which is probably its own error. Calculated directly at q = (0, 1/6, 1/2), where it gave 25i, the lowest mode is 49 cm⁻¹. At its other dips, calculated directly, the lowest mode is 31 cm⁻¹ at q = (0, 1/8, 0).", "The zone's boundary is listed only where a wave doubles the cell. The softest mode there has 75% of its kinetic energy on Nb and 25% on O.", "The spectrum has no gap wider than 6 cm⁻¹.", "The displacements are unsettled and may be far off, and the sums at 50 to 200 K are less sure than the rest, since they rest on the longest waves, which the interpolation makes too soft.", "The remaining notes are on the crystal's structure and ground state.", "The crystal's relaxation moved far from the starting structure.", "The crystal lies 68 meV per atom above another structure of this formula, a measured one (COD 1528678) in space group C2/c."]}, "run_times": {"this_property": ["r²SCAN+rVV10 single point, 3 runs (14 atoms): from 12 s to 17 s (both of those: 96 k-points) on 4 vCPUs (AMD EPYC), summing to 42 s.", "r²SCAN+rVV10 single point, 141 runs: from 7 s (14 atoms, 96 k-points) to 78 s (112 atoms, 15 k-points) on 16 vCPUs (AMD EPYC), summing to 44 min.", "r²SCAN DFPT permittivity and Born charges with their ground state (14 atoms, 48 k-points, further k-points of its own for the field's response): 11 s on 16 vCPUs (AMD EPYC).", "phonopy, phonon spectrum and thermal properties from given force constants (14 atoms): 4 s on 4 vCPUs (AMD EPYC).", "phonopy, phonon density of states from given force constants (14 atoms): 3 s on 4 vCPUs (AMD EPYC).", "phonopy, phonon dispersion from given force constants (14 atoms): 2 s on 4 vCPUs (AMD EPYC).", "Together these used 12 vCPU-hours."]}}